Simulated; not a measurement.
{"material": "amorphous Si₅₈C₃₀H₆N₆ at 2.078 g/cm³", "family": "covalent amorphous films", "design": {"base": "Si", "second": "H", "second_percent": 6, "third": "C", "third_percent": 30, "fourth": "N", "fourth_percent": 6, "packing": 83}, "nominal_atomic_percent": {"C": 30.0, "H": 6.0, "N": 6.0, "Si": 58.0}, "method": "One cell of this glass, which learned potentials quenched from the melt and DFT then relaxed. One cell's values scatter about the glass's. Springs hindered gas molecules from forming while it was hot, and where there is Si they also hinder any O from bonding to C or H. The density is an input. So fast a quench leaves far more dangling bonds than a real film has, and the composition may really crystallise or unmix. VASP then calculated the cells in r²SCAN+rVV10 at one k-point, without spin. A cell counts as relaxed if no force is over 0.15 eV/Å. A learned potential proposes how the ions follow a strain or a field, and directions in which it slides are pinned. That can leave one cell's modulus a fifth too high. The moduli are Voigt's averages, an upper bound. Neighbours are counted within 0.4 Å of the sum of their covalent radii but not across four-membered rings, and their means are over the atoms other than hydrogen. The mean bond length averages each kind of bond's median, and leaves out bonds to hydrogen. The formation energy is from the elements' crystals and molecules, whose runs had their own cutoff and k-meshes, with no correction. The electrons' responses are plain r²SCAN's. The spectrum is of independent electrons on a finer mesh, with the empty bands raised by HSE06's shift. The index is at 633 nm, from ε∞ in a finite field, with that spectrum's dispersion. A defect's absorption can pull a cell's index below √ε∞.", "check_against_measurements": {"summary": "Against measurements on deposited films, at their measured densities, this method's mean error, and its root-mean-square error in a change, were: Young's modulus 15% high and 31% (9 cases, and 4 with no value); index 31% high and 76% (10 cases, and 7 with no value); dielectric constant κ 4% low and 23% (13 cases, and 1 with no value). Over amorphous materials of all sorts, they were 1% high and 2% for 50 bond lengths, and 1% high and 13% for 53 coordination numbers. The index did no better than predicting no change. No formation energy or thermal conductivity was compared.", "properties": {"Young's modulus": {"bar": "missed, with an error in a change of 31%, against a bar of 22% and 143% for predicting no change", "least_change_taken_as_resolved": "37%"}, "dielectric constant κ": {"bar": "missed, with an error in a change of 23%, against a bar of 15% and 40% for predicting no change", "least_change_taken_as_resolved": "27%"}, "mean bond length": {"bar": "missed, with an error in a change of 2.7% among films, against a bar of 2% and 22% for predicting no change", "least_change_taken_as_resolved": "4%"}, "mean coordination number": {"bar": "missed, with an error in a change of 13% (15% among films), against a bar of 10% and 69% for predicting no change", "least_change_taken_as_resolved": "17%"}}, "failed": {"refractive index": "an error in a change of 76%, against a bar of 3.5% and 18% for predicting no change"}}, "atoms_in_the_cell": {"C": 31, "H": 6, "N": 6, "Si": 60}, "density_g_per_cm3": 2.078, "youngs_modulus_gpa": 111.657, "mean_coordination": 3.794, "mean_bond_length_angstrom": 2.016, "formation_energy_ev_per_atom": 0.163, "pressure_gpa": -4.263, "bulk_modulus_gpa": 54.346, "shear_modulus_gpa": 48.229, "failures": [], "structure_from_the_learned_potential": {"cubic_cell_side_angstrom": 11.972, "positions_angstrom": {"C": [[11.771, 9.09, 4.166], [2.814, 9.05, 11.728], [11.734, 5.278, 6.992], [9.63, 7.093, 8.587], [1.778, 11.656, 10.193], [11.928, 9.596, 9.986], [1.164, 4.559, 11.715], [10.839, 0.66, 9.302], [2.754, 6.686, 7.171], [10.361, 3.723, 9.154], [3.2, 6.381, 1.231], [3.524, 6.33, 4.157], [2.113, 8.585, 2.771], [5.5, 7.05, 11.942], [0.697, 6.449, 4.806], [0.002, 6.308, 9.821], [5.522, 7.298, 8.749], [2.392, 4.081, 5.743], [2.108, 4.11, 8.571], [2.949, 9.242, 8.743], [10.089, 4.796, 4.231], [2.736, 9.284, 5.638], [2.006, 11.419, 1.404], [7.508, 5.943, 6.4], [0.277, 8.331, 7.269], [3.216, 6.28, 10.187], [0.727, 11.149, 7.352], [9.529, 7.145, 2.081], [0.282, 2.107, 7.015], [11.741, 9.199, 1.088], [5.208, 8.492, 2.56]], "H": [[4.341, 1.016, 1.451], [8.519, 4.556, 1.982], [9.61, 10.082, 11.455], [5.61, 2.302, 7.753], [8.795, 2.383, 3.772], [2.804, 2.77, 0.829]], "N": [[11.452, 11.894, 11.953], [4.925, 4.862, 7.223], [7.504, 8.75, 7.016], [1.578, 4.469, 2.807], [5.162, 7.632, 6.123], [9.966, 7.445, 5.731]], "Si": [[7.641, 4.108, 6.002], [1.754, 9.535, 7.25], [4.854, 5.459, 0.992], [10.936, 5.896, 5.347], [3.555, 7.464, 2.701], [9.357, 0.249, 8.017], [10.855, 1.254, 11.006], [3.094, 2.908, 9.705], [11.082, 10.16, 11.613], [1.618, 9.711, 4.169], [5.537, 3.31, 6.655], [0.982, 3.79, 7.006], [6.171, 6.401, 10.29], [6.059, 8.604, 0.831], [4.199, 10.546, 5.298], [11.034, 8.84, 5.835], [11.434, 8.007, 8.996], [4.658, 10.192, 3.052], [10.863, 2.206, 8.283], [9.038, 5.564, 2.958], [2.917, 0.732, 4.927], [8.566, 8.663, 2.169], [1.669, 0.763, 7.009], [0.956, 6.734, 6.667], [3.197, 4.92, 7.227], [1.681, 9.506, 1.22], [11.519, 5.596, 11.558], [3.066, 0.551, 9.038], [11.227, 7.315, 1.397], [5.831, 6.366, 7.153], [1.347, 11.806, 3.182], [3.882, 11.579, 1.318], [1.631, 5.364, 9.981], [6.777, 8.199, 3.645], [4.513, 10.401, 9.115], [1.921, 9.735, 10.233], [1.879, 5.142, 1.359], [7.069, 5.87, 4.368], [6.215, 8.968, 5.792], [3.812, 3.01, 5.037], [0.549, 7.582, 3.367], [3.583, 7.427, 8.719], [3.55, 7.309, 11.681], [1.216, 0.335, 11.905], [10.932, 11.135, 6.564], [3.528, 7.492, 5.669], [6.651, 8.829, 8.607], [1.805, 2.743, 11.687], [1.975, 5.206, 4.276], [9.471, 3.206, 4.821], [10.951, 9.998, 2.715], [10.756, 1.512, 5.977], [10.132, 3.569, 10.921], [4.494, 10.103, 11.574], [10.784, 5.44, 8.6], [8.675, 7.35, 6.9], [4.489, 4.734, 10.596], [8.323, 7.493, 9.878], [4.863, 5.037, 3.7], [0.203, 11.322, 9.144]]}}, "structure_relaxed_by_dft": {"cubic_cell_side_angstrom": 11.972, "positions_angstrom": {"C": [[11.747, 9.104, 4.152], [2.782, 9.069, 11.748], [11.761, 5.273, 6.972], [9.611, 7.053, 8.544], [1.758, 11.649, 10.208], [11.904, 9.586, 9.985], [1.154, 4.551, 11.702], [10.805, 0.622, 9.286], [2.757, 6.705, 7.185], [10.403, 3.705, 9.142], [3.132, 6.396, 1.231], [3.519, 6.327, 4.176], [2.297, 8.823, 2.816], [5.453, 7.035, 11.91], [0.76, 6.493, 4.82], [0.002, 6.318, 9.794], [5.508, 7.292, 8.754], [2.409, 4.069, 5.746], [2.106, 4.112, 8.559], [2.949, 9.244, 8.761], [10.237, 4.812, 4.157], [2.676, 9.325, 5.654], [1.935, 11.508, 1.425], [7.486, 5.945, 6.372], [0.275, 8.335, 7.283], [3.202, 6.284, 10.185], [0.73, 11.154, 7.356], [9.762, 7.396, 2.276], [0.304, 2.094, 7.011], [11.736, 9.143, 1.072], [5.196, 8.426, 2.567]], "H": [[4.459, 0.852, 1.688], [8.682, 4.95, 1.852], [9.571, 10.07, 11.464], [5.678, 2.336, 7.781], [8.853, 2.449, 3.669], [2.739, 2.635, 0.794]], "N": [[11.398, 11.867, 11.942], [4.921, 4.877, 7.244], [7.497, 8.711, 7.034], [1.598, 4.432, 2.812], [5.141, 7.643, 6.12], [9.981, 7.434, 5.712]], "Si": [[7.633, 4.129, 5.906], [1.746, 9.537, 7.279], [4.816, 5.468, 0.98], [10.99, 5.905, 5.335], [3.578, 7.404, 2.699], [9.334, 0.255, 7.956], [10.737, 1.152, 10.993], [3.093, 2.902, 9.688], [11.044, 10.108, 11.609], [1.519, 9.913, 4.205], [5.561, 3.336, 6.675], [0.994, 3.787, 6.998], [6.241, 6.408, 10.265], [6.005, 8.575, 0.808], [4.195, 10.542, 5.317], [11.047, 8.819, 5.853], [11.394, 7.998, 8.982], [4.135, 9.912, 3.044], [10.873, 2.164, 8.257], [9.171, 5.739, 3.027], [2.991, 0.742, 4.92], [8.345, 8.66, 1.978], [1.7, 0.761, 7.023], [0.973, 6.744, 6.692], [3.197, 4.94, 7.226], [1.656, 9.6, 1.231], [11.524, 5.619, 11.508], [3.071, 0.541, 9.066], [11.381, 7.261, 1.333], [5.814, 6.381, 7.155], [1.334, 0.126, 3.278], [3.804, 11.527, 1.364], [1.635, 5.365, 9.957], [6.752, 8.221, 3.646], [4.529, 10.402, 9.122], [1.907, 9.729, 10.236], [1.855, 5.118, 1.364], [7.092, 5.914, 4.366], [6.218, 8.961, 5.822], [3.853, 3.009, 5.062], [0.686, 7.631, 3.407], [3.59, 7.433, 8.725], [3.51, 7.321, 11.676], [1.158, 0.342, 11.893], [10.923, 11.121, 6.554], [3.497, 7.52, 5.677], [6.717, 8.759, 8.684], [1.758, 2.729, 11.628], [1.985, 5.184, 4.278], [9.53, 3.252, 4.733], [10.566, 9.184, 2.676], [10.818, 1.502, 5.909], [10.303, 3.566, 10.906], [4.478, 10.124, 11.589], [10.776, 5.463, 8.56], [8.688, 7.324, 6.893], [4.499, 4.753, 10.576], [8.497, 7.443, 10.12], [4.889, 5.055, 3.714], [0.199, 11.305, 9.15]]}}, "run_times": ["melt and quenches on learned NEPs in LAMMPS, and an anneal on PET-MAD-S 1.6, 6 runs (102 to 106 atoms): 4,521 to 5,023 s each on 4 vCPUs (AMD EPYC).", "r²SCAN+rVV10 relaxation in VASP, 4 runs (103 to 106 atoms): 816 to 2,000 s each on 16 vCPUs (AMD EPYC).", "r²SCAN response to a field in VASP, with no result, 2 runs: 64 to 97 s each on 16 vCPUs (AMD EPYC, Intel Xeon).", "r²SCAN+rVV10 elastic constants in VASP, 4 runs (103 to 106 atoms): 945 to 1,799 s each on 16 vCPUs (AMD EPYC, Intel Xeon).", "HSE06 levels in VASP, 3 runs (103 to 106 atoms): 99 to 193 s each on 16 vCPUs (AMD EPYC, Intel Xeon).", "r²SCAN optical spectrum in VASP, 3 runs (103 to 106 atoms): 405 to 1,109 s each on 16 vCPUs (AMD EPYC, Intel Xeon).", "r²SCAN response to a field in VASP (103 atoms): 2,305 s on 16 vCPUs (AMD EPYC).", "r²SCAN+rVV10 force constants in VASP (103 atoms): 773 s on 16 vCPUs (AMD EPYC)."]}